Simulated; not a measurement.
{"formula": "WAl4", "space_group": "Cm", "property": "relaxed structure and ground state", "method": {"name": "r²SCAN+D4", "program": "dft", "in_general": "The crystal is relaxed with density functional theory in a plane-wave PAW code, using r²SCAN+D4, with spin. That is r²SCAN, a meta-GGA functional, with the D4 correction for dispersion forces. DFT starts from a learned potential's guess (PET-MAD or PET-OMat) where that lies near the starting structure, and from the starting structure too where the guess goes far. A few collinear magnetic orders are tried wherever a moment survives, and the relaxation keeps the starting symmetry unless such an order lowers it. All this is at 0 K, for perfectly ordered crystals, without zero-point energy, spin–orbit coupling or a Hubbard U. D4 adds an attraction between pairs of atoms, whose strength goes by their elements, their numbers of neighbours and their estimated charges, and a term for triples. For many elements the pairs' strength can change abruptly with the number of neighbours, which put steps of up to 40 meV per atom in the energies of their measured crystals as we scaled the cells. Such steps turned up with Be, Na, Mg, K, Ca, Cr, Mn, Fe, Co, Ni, Rb, Sr, Tc, Ru, Pd, In, Sn, Cs, Ba, Eu, Re, Os, Tl and Pb, though seldom with some of them. Smaller ones, of up to about 7 meV per atom, also turned up with some of the other elements, most often Mo and W."}, "values": {"volume_Å3_per_atom": 15.69, "density_g_per_cm3": 6.18, "formation_energy_eV_per_atom": -0.151, "band_gap_eV": 0.0, "magnetic_order": "none"}, "structure": {"cell": {"a": 5.226, "b": 17.633, "c": 5.182, "beta": 99.69}, "sites": [["W", "2a", 0, 0, 0], ["W", "4b", 0.1617, 0.3635, 0.6645], ["Al", "2a", 0.486, 0, 0.8401], ["Al", "2a", 0.8438, 0, 0.4789], ["Al", "4b", 0.1753, 0.1182, 0.776], ["Al", "4b", 0.2973, 0.2337, 0.4139], ["Al", "4b", 0.3189, 0.3749, 0.1886], ["Al", "4b", 0.3377, 0.0769, 0.302], ["Al", "4b", 0.4679, 0.2495, 0.9226]], "relaxed_in": "r²SCAN+D4", "starting_structure": "a calculated one from the Materials Project", "before_relaxation": {"space_group": "Cm", "cell": {"a": 5.238, "b": 17.684, "c": 5.199, "beta": 99.7}, "sites": [["W", "2a", 0, 0, 0], ["W", "4b", 0.1607, 0.3634, 0.6632], ["Al", "2a", 0.486, 0, 0.8409], ["Al", "2a", 0.8436, 0, 0.4792], ["Al", "4b", 0.1753, 0.1183, 0.7773], ["Al", "4b", 0.2987, 0.2342, 0.4128], ["Al", "4b", 0.3148, 0.3754, 0.1868], ["Al", "4b", 0.3345, 0.077, 0.3039], ["Al", "4b", 0.4672, 0.2497, 0.9216]]}}, "notes_on_the_results": {"notes": ["Relaxed WAl₄: space group Cm, 15 atoms in the primitive cell, 15.69 Å³ per atom, 6.18 g/cm³", "Neighbours: W1 has 10 Al at 2.54 to 2.80 Å and 2 W at 3.30 Å. W2 has 11 Al at 2.54 to 2.82 Å and 1 W at 3.30 Å. Al1 and Al2 have 9 Al at 2.63 to 3.18 Å and 4 W at 2.67 to 2.82 Å. Al3 has 3 W (1 at 2.62, 1 at 2.67 and 1 at 2.72 Å) and 9 Al at 2.63 to 3.29 Å. Al4 has 9 Al at 2.65 to 3.21 Å and 2 W at 2.72 and 2.78 Å. Al5 has 3 W (1 at 2.65, 1 at 2.71 and 1 at 2.74 Å) and 10 Al at 2.66 to 3.29 Å. Al6 has 2 W at 2.54 Å and 10 Al at 2.71 to 3.18 Å [distorted icosahedron]. Al7 has 9 Al at 2.61 to 3.04 Å and 2 W at 2.69 and 2.77 Å.", "Formation energy: −0.151 eV per atom, from bcc W (space group Im-3m) and fcc Al (space group Fm-3m).", "Magnetism: no moments. No lower state came from starting with parallel or opposed spins.", "Band gap (r²SCAN+D4): none, so it is a metal. The density of states at the Fermi level, averaged over about 0.1 eV, is 0.33 per eV per atom."]}, "run_times": {"this_calculation": ["r²SCAN+D4 single point, 4 runs (15 atoms): from 13 s (162 k-points, light settings) to 19 s (160 k-points, light settings) on 4 vCPUs (AMD EPYC), summing to 65 s.", "r²SCAN+D4 single point, 9 runs: from 9 s (15 atoms, 162 k-points, spin-polarised, light settings) to 35 s (30 atoms, 96 k-points, spin-polarised, light settings) on 16 vCPUs, summing to 2.4 min.", "r²SCAN+D4 relaxation (15 atoms, 216 k-points, 6 steps): 14 s on 16 vCPUs (AMD EPYC).", "r²SCAN+D4 single point with band energies (15 atoms, 224 k-points, bands at 346 k-points): 24 s on 16 vCPUs (Intel Xeon).", "Together these used 53 vCPU-minutes."]}}